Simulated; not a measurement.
{"title": "The binding of B–Cl pairs in Cu", "host": {"structure": "face-centred cubic", "space_group": "Fm-3m (225)", "sites_in_the_supercell": 108, "its_shortest_side_Å": 10.7}, "method": "Plane-wave PAW DFT in VASP 6.6.1, at 0 K and with no zero-point energy, in one periodic supercell of the ideal crystal. The learned potential PET-MAD proposed starts, and r²SCAN relaxed them. PBEsol and RPBE are single points on those structures, scaled to each one's own volume, and might themselves prefer others. All three share r²SCAN's corrections for a denser k-mesh and for elastic images. Relaxations were at a fixed lattice, at 420 eV on a 2×2×2 shifted mesh. The pairs' began shaken, and any symmetry that they nearly ended with was then made exact. The guests' values are from final single points at 500 eV, on a 4×4×4 shifted mesh, with Gaussian smearing of 0.2 eV extrapolated to none. The denser mesh is 6×6×6 shifted, with r²SCAN's density held, so VASP warns of its stress and forces, which aren't used. The potential relaxed 33 placings of the pair, and r²SCAN 3 of those: the nearest few, and the potential's lowest. So a lower form, or a bound one further apart, can have been missed. Sites are compared without the correction for images, with a replaced atom going to the bulk. No run with a guest had spin.", "definitions": "A binding energy is the total energy of the two lone guests' cells, less that of the pair's cell and the perfect one, so it's positive where they attract. It's corrected for each cell's elastic energy with its periodic images, by point dipoles in an anisotropic continuum, from r²SCAN's stresses and stiffness in all three methods. Each guest is on the site that r²SCAN found lowest for it alone, of those listed as tried, and may shift in a pair. Only the lowest place of each sort is given, and another, such as a second kind of void, can lie within 0.03 eV. The host lacks only the atoms that the guests replace. No further vacancy, antisite or third guest takes part, and nothing precipitates, though any of those may lie far lower. Spins are collinear, with no spin–orbit coupling. A relaxation volume is that by which the free crystal would swell, and a moment is that in the atom's own sphere. A guest's neighbours are the host's atoms up to 0.35 Å beyond its nearest. A lone guest's offset of under 0.1 Å from its site may only be left from a shaken start.", "lab_check": "Pairs of a substitutional and an interstitial guest missed our mark against measurements. For O with Ti, V and Ta in Nb, r²SCAN binds too weakly by 0.19, 0.14 and 0.24 eV (27, 25 and 80%), so its mean error is 37% of their mean binding, where the mark was 30%. The signs and the order are right. Those measurements (Lauf and Altstetter, Acta Metall. 27, 1979) rest on a model of trapping in alloys of a few per cent. No other host, and no interstitial but O, was checked.", "known_errors": "The cell's size is probably the largest error. Going from 108 to 256 atoms moved r²SCAN's binding energy of the closest pair by 0.004 eV (2%) for Al–Al in Cu and 0.005 (10%) for Cu–Cu in Al, but by 0.08 (48%) for Ti–O in Al, whose greatest fell by 0.06 (60%). So one of under about 0.1 eV may be the cell's, even where the methods agree. Relaxing at the coarser settings can leave 0.02 eV, which is 20% of a weak binding of 0.1 eV. In five cases, denser meshes moved r²SCAN's by up to 0.024 eV (at most 14% of a case's largest), and the other two methods', with the shared correction, by up to 0.04 (at most 42%). In two, a higher cutoff with harder datasets moved them by up to 0.008 eV (5%). Those tests moved a lone guest's relaxation volume by up to 1.3 Å³ (20%). A harder search with the same potential, from another seed, found no lower pair in 6 of 6 cases. All these tests were in Al or Cu, but for one of the self-consistent mesh in Mo. Halving the smearing moves a binding energy by 0.005 eV on average (5% of a weak one), and by up to 0.025. No second code has repeated these values.", "host's_volume_per_atom_Å³": {"r²SCAN": 11.39, "PBEsol": 11.31, "RPBE": 12.41}, "lone_guests_in_r²SCAN": {"B": {"site": "between the sites", "other_sites_tried_eV_above_it": {"in place of Cu": 0.07}, "neighbours_Å": "6 Cu at 1.94", "Bader_charge": -0.25, "relaxation_volume_Å³": 10.2, "principal_elastic_dipoles_eV": [10.4, 10.4, 10.4]}, "Cl": {"site": "in place of Cu", "other_sites_tried_eV_above_it": {"between the sites": 2.42}, "neighbours_Å": "2 Cu at 2.59, 3 Cu at 2.60, 2 Cu at 2.62, 2 Cu at 2.63, 1 Cu at 2.64, 2 Cu at 2.65", "off_its_site_Å": 0.04, "Bader_charge": -0.61, "relaxation_volume_Å³": 8.8, "principal_elastic_dipoles_eV": [8.9, 9.0, 9.0]}}, "pairs": [{"distance_Å": 1.95, "binding_energy_eV": {"r²SCAN": -0.158, "PBEsol": -0.069, "RPBE": -0.243}, "of_which_the_corrections_eV": {"for_images": 0.026, "to_the_densest_mesh": 0.016}, "r²SCAN": {"shared_neighbours": 0, "change_in_relaxation_volume_Å³": -1.7, "host's_largest_move_Å": 0.19, "B": {"neighbours_Å": "4 Cu at 1.99, 1 Cu at 2.29", "Bader_charge": 0.08}, "Cl": {"neighbours_Å": "4 Cu at 2.29", "off_its_site_Å": 0.68, "Bader_charge": -0.72}}}, {"distance_Å": 3.39, "binding_energy_eV": {"r²SCAN": 0.144, "PBEsol": 0.109, "RPBE": 0.129}, "of_which_the_corrections_eV": {"for_images": 0.045, "to_the_densest_mesh": 0.005}, "r²SCAN": {"shared_neighbours": 0, "change_in_relaxation_volume_Å³": 0.8, "host's_largest_move_Å": 0.2, "B": {"neighbours_Å": "3 Cu at 1.94, 3 Cu at 1.95", "Bader_charge": -0.28}, "Cl": {"neighbours_Å": "3 Cu at 2.39, 6 Cu at 2.65", "off_its_site_Å": 0.33, "Bader_charge": -0.6}}}, {"distance_Å": 3.97, "binding_energy_eV": {"r²SCAN": 0.018, "PBEsol": 0.014, "RPBE": 0.024}, "of_which_the_corrections_eV": {"for_images": 0.036, "to_the_densest_mesh": -0.011}, "r²SCAN": {"shared_neighbours": 1, "change_in_relaxation_volume_Å³": 0.2, "host's_largest_move_Å": 0.18, "B": {"neighbours_Å": "1 Cu at 1.93, 4 Cu at 1.94, 1 Cu at 1.96", "Bader_charge": -0.25}, "Cl": {"neighbours_Å": "1 Cu at 2.46, 2 Cu at 2.50, 1 Cu at 2.56, 1 Cu at 2.57, 2 Cu at 2.58, 2 Cu at 2.69, 2 Cu at 2.78", "off_its_site_Å": 0.22, "Bader_charge": -0.61}}}], "greatest_binding_energy_of_these_eV": {"r²SCAN": 0.144, "PBEsol": 0.109, "RPBE": 0.129}, "the_methods'_agreement": {"the_closest_form": "repels in r²SCAN, PBEsol and RPBE", "each_method's_lowest_form": "attracts in r²SCAN, PBEsol and RPBE", "methods_that_prefer_another_form_than_r²SCAN's_by_over_0.02_eV": "none"}, "pairing_constant": {"about": "The number of pairs over the product of the lone guests' numbers, all three counted per host atom, in a dilute solution at equilibrium. It's summed over the listed forms that bind, each by its number of orientations, and has no vibrational or magnetic entropy, so it's good only to an order of magnitude at best. It's less sure where a lone guest rattles on its site, as F does in Cu, whose 24 orientations could as well count as one. The guests may not move fast enough to reach it.", "log10_at_100_°C": {"r²SCAN": 2.9, "PBEsol": 2.4, "RPBE": 2.7}, "log10_at_400_°C": {"r²SCAN": 2.1, "PBEsol": 1.9, "RPBE": 2.0}}, "atoms_near_r²SCAN's_lowest_pair_Å": "B 0.00 0.00 0.00; Cl 1.96 1.96 -1.96; Cu -0.09 -0.09 -1.94; Cu 1.94 -0.09 0.09; Cu -0.09 1.94 0.09; Cu -1.95 -0.02 0.02; Cu -0.02 -1.95 0.02; Cu -0.02 -0.02 1.95; Cu 3.64 3.64 -1.75; Cu 3.64 1.75 -3.64; Cu 1.75 3.64 -3.64; Cu 3.63 -0.09 -1.78; Cu 3.63 1.78 0.09; Cu -0.09 3.63 -1.78; Cu 1.78 3.63 0.09; Cu 1.78 -0.09 -3.63; Cu -0.09 1.78 -3.63; Cu -1.83 1.77 -1.77; Cu 1.77 -1.83 -1.77; Cu 1.77 1.77 1.83; Cu -1.81 -1.81 1.81; Cu -1.85 -1.85 -1.78; Cu -1.85 1.78 1.85; Cu 1.78 -1.85 1.85", "doubts": ["Some of these results are doubtful; see the notes after them."], "notes_on_the_results": {"doubts": ["For the lone B, a position in place of Cu lies only 0.07 eV higher, so it may be the real one."]}, "run_times": ["a reference's energy against its size, by r²SCAN in VASP (1 atoms): 138 s on 32 vCPUs (AMD EPYC).", "a reference's energy against its size, by PBEsol in VASP (1 atoms): 50 s on 32 vCPUs (AMD EPYC).", "a reference's energy against its size, by RPBE in VASP (1 atoms): 55 s on 32 vCPUs (AMD EPYC).", "a relaxation by r²SCAN at the quick settings, in VASP, 13 runs (108 to 109 atoms): 539 to 4,954 s each on 32 vCPUs (AMD EPYC, Intel Xeon).", "the strained host, for its stiffness, by r²SCAN in VASP, 6 runs (1 atoms): 391 to 592 s each on 32 vCPUs (AMD EPYC).", "tests of the perfect cell for a distortion and a moment, by r²SCAN in VASP (108 atoms): 4,659 s on 32 vCPUs (AMD EPYC).", "a single point by r²SCAN at the final settings, and on a denser mesh with its density held, in VASP, 9 runs (108 to 109 atoms): 1,331 to 16,500 s each on 32 vCPUs (AMD EPYC, Intel Xeon).", "a search with the learned potential PET-MAD, 8 runs: 39 to 217 s each on 8 vCPUs (AMD EPYC, Intel Xeon).", "a single point by PBEsol at the final settings, in VASP, 6 runs (108 to 109 atoms): 366 to 1,824 s each on 32 vCPUs (AMD EPYC, Intel Xeon).", "a single point by RPBE at the final settings, in VASP, 6 runs (108 to 109 atoms): 449 to 2,351 s each on 32 vCPUs (AMD EPYC, Intel Xeon)."]}